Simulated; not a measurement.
{"formula": "Cs2PdSeS", "space_group": "Imm2", "property": "spin–orbit splittings at the band edges", "method": {"name": "r²SCAN with spin–orbit coupling", "program": "dft", "known_error": "In our tests on 11 semiconductors with no atom heavier than tellurium, r²SCAN's split-off energies were typically 5% under the measured ones (in Carrier and Wei, arXiv:cond-mat/0403409), while its gaps are usually too narrow, and its spin splittings have had only one test against measurement (Sakano et al., arXiv:1205.3005)."}, "notes": ["The bands, and so the gap, were made self-consistent with spin–orbit coupling, with no atom moved.", "Coordinates of k are in the reciprocal axes of the conventional cell.", "The remaining notes are on the crystal's structure and ground state.", "The gap in r²SCAN+rVV10 is typically 20 to 30% too narrow, by our tests."], "caution": "Some of these results are doubtful; see the notes after them.", "values": {"r²SCAN_gap_without_the_coupling_eV": 1.19, "r²SCAN_gap_with_the_coupling_eV": 1.16, "valence_top_at": "Γ", "conduction_bottom_at": "near k = (0.29, 0, 0.54)", "valence_spin_splitting_meV": 0, "valence_spin_splitting_coefficient_α_eV_Å": 0.06, "conduction_spin_splitting_meV": 46}, "structure": {"cell": {"a": 3.763, "b": 10.495, "c": 7.627}, "sites": [["Cs", "4d", 0, 0.1915, 0], ["Pd", "2a", 0, 0, 0.4805], ["Se", "2b", 0, 0.5, 0.1949], ["S", "2b", 0, 0.5, 0.7835]], "relaxed_in": "r²SCAN+rVV10", "starting_structure": "a calculated one from the Open Quantum Materials Database"}, "ground_state": {"method": "r²SCAN+rVV10", "program": "dft", "energy_above_hull_meV_per_atom": 5, "magnetic_order": "none"}, "notes_on_the_results": {"notes": ["r²SCAN's gap with the coupling, 1.16 eV, is well under HSE06's with spin–orbit coupling, 2.01, which can make the spin splittings many times too large.", "Without the coupling, neither edge is a threefold level that lies clear of the other bands, so no split-off energy is given.", "Spins at the valence edge: the band's two branches lie within 1 meV of each other. Near Γ they part by 2αk, with a linear coefficient α of 0.06 eV Å along [0 1 0] and next to nothing across it. The spins keep mostly to one axis, along [1 0 0]. Their component along it makes up 97% of their squared length, with each direction of k weighted by its splitting squared. Rashba's pattern makes up 67% of the spins' squared length, with the same weights.", "Spins at the conduction edge: the band's two branches lie 46 meV apart, with their spins along [0 1 0]. The edge is a valley away from the k-points at which time reversal makes them meet, so it has no linear coefficient. Of such points the band comes nearest to the edge at the zone-boundary point k = (0.5, 0, 0.5), 145 meV higher, near which its branches part by 2αk, with α of 0.06 eV Å roughly along [1 0 0], under 0.05 along [0 1 0], and next to nothing at right angles to both."]}, "run_times": {"this_property": ["r²SCAN single point, 2 runs (5 atoms): 5 s (72 k-points) and 9 s (288 k-points) on 4 vCPUs (Intel Xeon).", "r²SCAN single point with band energies, 2 runs (5 atoms, 72 k-points): 5 s (bands at 32 k-points) and 10 s (bands at 94 k-points) on 4 vCPUs.", "r²SCAN+SOC single point with band energies (5 atoms, 72 k-points, with a search for the band edges over many further k-points): 13 s on 16 vCPUs (Intel Xeon).", "Together these used 5.4 vCPU-minutes."]}}